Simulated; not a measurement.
{"formula": "YBi2FeO6", "space_group": "R3", "property": "altermagnetism and spin splitting", "method": {"name": "r²SCAN+U (U = 2.5 eV on Fe)", "program": "dft", "known_error": "Its classing of a given order agreed with a second analysis for all 137 antiferromagnets in our tests, so it is as sure as the calculated order and structure."}, "notes": ["The values leave out spin–orbit coupling.", "The remaining notes are on the crystal's structure and ground state.", "In our tests on oxides, the gap in r²SCAN with a U missed measured ones by 0.5 eV on average, and was about as often too wide as too narrow.", "r²SCAN+U can choose the wrong magnetic order, or give one to a crystal that really has none."], "structure": {"cell": {"a": 5.824, "c": 14.546}, "sites": [["Y", "3a", 0, 0, 0], ["Bi", "3a", 0, 0, 0.218], ["Bi", "3a", 0, 0, 0.716], ["Fe", "3a", 0, 0, 0.5039], ["O", "9b", 0.0119, 0.4272, 0.7778], ["O", "9b", 0.05, 0.763, 0.6053]], "relaxed_in": "r²SCAN+U (U = 2.5 eV on Fe)", "starting_structure": "a calculated one from the Alexandria database"}, "values": {"is_altermagnet": false, "largest_spin_moment_within_a_sphere_μB": 3.99}, "ground_state": {"method": "r²SCAN+U", "program": "dft", "energy_above_hull_meV_per_atom": 87, "magnetic_order": "antiferromagnetic"}, "notes_on_the_results": {"notes": ["In the calculated order, spins are opposed in 2/3 of the Fe–Fe pairs at 5.82 Å and in 1/3 at 5.90 Å. The real crystal's pattern can be another.", "It isn't an altermagnet, since a translation takes one spin's atoms to the other's, which makes the two spins' bands the same at every k-point. None of the orders that were searched is one."]}}